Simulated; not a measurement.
{"formula": "MgCdTe2", "space_group": "Pmn2_1", "property": "Bader charges", "method": {"name": "r²SCAN+rVV10, with Bader's analysis of the density", "program": "our DFT code", "known_error": "In our tests on over 100 crystals, our DFT code's and VASP's mean charges of an element differed by 0.01 e in the median, and by about 0.3 e at most, in perchlorates, where our DFT code's match a calculation with all the electrons."}, "notes": ["Sites are numbered by element in the order of the structure's list, and are given only where an element's atoms differ by 0.05 e or more.", "A Bader charge is not an oxidation state: in a salt it's usually smaller, and in an alloy it also counts how the atoms share the space.", "Our own script averages the atoms' charges, and gives any maximum of the density on a bond between two like atoms of a non-metal or metalloid to those atoms.", "The values leave out spin–orbit coupling.", "The remaining notes are on the crystal's structure and ground state.", "The gap in r²SCAN+rVV10 is typically 20 to 30% too narrow, by our tests.", "With spin–orbit coupling a gap in r²SCAN+rVV10 is usually too narrow, so it needn't be nearer the real one than the gap without."], "structure": {"cell": {"a": 4.587, "b": 7.908, "c": 7.498}, "sites": [["Mg", "2a", 0, 0.0815, 0], ["Cd", "2a", 0, 0.4142, 0.4996], ["Te", "2a", 0, 0.0777, 0.372], ["Te", "2a", 0, 0.4134, 0.8768]], "relaxed_in": "r²SCAN+rVV10", "starting_structure": "a calculated one from the Alexandria database"}, "values": {"mean_charges_e": {"Mg": 1.6, "Cd": 0.62, "Te": -1.11}, "charges_of_unlike_sites_e": {"Te1": -1.36, "Te2": -0.87}, "mean_basin_volumes_Å3": {"Mg": 7.6, "Cd": 24.3, "Te": 52.0}}, "ground_state": {"method": "r²SCAN+rVV10", "program": "our DFT code", "energy_above_hull_meV_per_atom": 3, "magnetic_order": "none"}, "run_times": {"this_property": ["Our DFT code, r²SCAN+rVV10 single point with Bader charges (8 atoms, 144 k-points): 25 s on 4 vCPUs (AMD EPYC)."]}}